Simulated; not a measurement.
{"formula": "MoNi3Pt2", "space_group": "C2/m", "property": "magnetic ground state among collinear orders", "method": {"name": "r²SCAN", "program": "dft", "known_error": "On metals of V to Ni other than oxides and halides in our tests, it told rightly whether a magnet has a net moment or is an antiferromagnet in 82 of 96, made strong magnets' net moments 14% too large on average, and gave moments to 13 of 22 that have no magnetic order. Its competing phases and elements may have used any of our builds. Put on one zero, their energies agreed within 0.13 meV per atom in nine of ten, but about one magnetic run in fifty ended in another state."}, "notes": ["The moments are spins alone, and a site's is that within a sphere whose radius is about 0.4 of its atom's shortest bond.", "A label such as Ni1 counts that element's sites, in the structure's order.", "The values with spin–orbit coupling rest on a further run, with no atom moved and the spins started along c. All the others leave it out.", "Moments that are too large can reverse the polarisation's sign, as they do in iron.", "In our tests r²SCAN made most magnetic metals' net moments too large, a few by over half. A weak moment can be several times too large, and even a large one may not be real."], "caution": "Some of these results are doubtful; see the notes after them.", "values": {"magnetic_order": "ferromagnetic", "kind_of_order_is_decided_in_this_method": true, "net_moment_μB_per_formula_unit": 1.15, "magnetisation_T": 0.17, "site_moments_μB": {"Ni1": 0.31, "Ni2": 0.27, "Ni3": 0.58, "Pt1": 0.05, "Pt2": 0.05}, "spin_polarisation_at_fermi_level_percent": -25, "with_spin_orbit": {"sizes_of_spin_moments_μB": {"Ni": {"from": 0.25, "to": 0.55}}, "net_spin_moment_μB_per_formula_unit": 1.09}, "without_it_on_the_same_k_points": {"sizes_of_spin_moments_μB": {"Ni": {"from": 0.26, "to": 0.58}}, "net_spin_moment_μB_per_formula_unit": 1.13}, "list_of_orders": [{"order": "parallel spins", "energy_meV_per_magnetic_atom": 0}, {"order": "spins opposed in none of the Ni3–Ni3 pairs at 2.45 Å, none of the Ni1–Ni3 pairs at 3.81 Å and all of the Ni3–Ni3 pairs at 5.71 Å", "energy_meV_per_magnetic_atom": 4.8}, {"order": "spins opposed in all of the Ni3–Ni3 pairs at 2.45 Å, none of the Ni1–Ni3 pairs at 3.81 Å and none of the Ni3–Ni3 pairs at 5.71 Å (0.3 μB on Ni)", "energy_meV_per_magnetic_atom": 8.0}]}, "structure": {"cell": {"a": 11.579, "b": 3.867, "c": 7.914, "beta": 119.15}, "sites": [["Mo", "4i", 0.1306, 0, 0.1434], ["Ni", "4i", 0.053, 0, 0.3942], ["Ni", "4i", 0.2906, 0, 0.6077], ["Ni", "4i", 0.3804, 0, 0.389], ["Pt", "4i", 0.2047, 0, 0.8551], ["Pt", "4i", 0.468, 0, 0.1425]], "relaxed_in": "r²SCAN", "starting_structure": "a calculated one from the Alexandria database"}, "ground_state": {"method": "r²SCAN", "program": "dft", "energy_above_hull_meV_per_atom": 85}, "notes_on_the_results": {"notes": ["By their coarse meshes of k-points, the list's energies can be several meV off.", "The polarisation is averaged over about 0.1 eV, and is negative since it favours the minority spin.", "This is the lowest state found from 36 collinear starts. The list's distances and energies, per magnetic atom, are from rougher runs with fewer k-points, on the structure relaxed from parallel spins. With the two compared states relaxed and with the full k-points, the best other state lies 5.1 meV per magnetic atom higher. The list leaves out further states, from +8.9 up. The atoms that count as magnetic here are 2/3 of the Ni."]}}